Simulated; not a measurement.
{"formula": "Sc6ZrIn5", "space_group": "Immm", "property": "magnetic ground state among collinear orders", "method": {"name": "r²SCAN", "program": "dft", "known_error": "On metals with no moment on V to Ni or in an f shell in our tests, it told rightly whether a magnet has a net moment or is an antiferromagnet in 4 of 7, gave moments to 7 of 18 that have no magnetic order, and made weak magnets' moments several times too large. Its competing phases and elements may have used any of our builds. Put on one zero, their energies agreed within 0.13 meV per atom in nine of ten, but about one magnetic run in fifty ended in another state."}, "notes": ["The moments are spins alone, and a site's is that within a sphere whose radius is about 0.4 of its atom's shortest bond.", "A label such as Sc1 counts that element's sites, in the structure's order.", "The polarisation is averaged over about 0.1 eV.", "r²SCAN can give a metal moments that are too large, or that the real one lacks, and can choose the wrong order."], "caution": "Some of these results are doubtful; see the notes after them.", "structure": {"cell": {"a": 4.631, "b": 8.293, "c": 14.157}, "sites": [["Sc", "4g", 0, 0.2605, 0], ["Sc", "8l", 0, 0.2453, 0.3314], ["Zr", "2b", 0, 0.5, 0.5], ["In", "2c", 0.5, 0.5, 0], ["In", "4i", 0, 0, 0.1547], ["In", "4j", 0.5, 0, 0.3289]], "relaxed_in": "r²SCAN", "starting_structure": "a calculated one from the Alexandria database"}, "values": {"magnetic_order": "ferromagnetic", "kind_of_order_is_decided_in_this_method": true, "net_moment_μB_per_formula_unit": 2.59, "magnetisation_T": 0.11, "site_moments_μB": {"Sc1": 0.2, "Sc2": 0.21, "Zr": 0.54}, "spin_polarisation_at_fermi_level_percent": 25, "list_of_orders": [{"order": "parallel spins", "energy_meV_per_magnetic_atom": 0}, {"order": "another order (no moment on Sc and 0.2 μB on Zr)", "energy_meV_per_magnetic_atom": 23}, {"order": "no moments", "energy_meV_per_magnetic_atom": 37}]}, "ground_state": {"method": "r²SCAN", "program": "dft", "energy_above_hull_meV_per_atom": 51}, "notes_on_the_results": {"notes": ["By their coarse meshes of k-points, the list's energies can be several meV off.", "This is the lowest state found from 33 collinear starts. The list's distances and energies, per Zr, are from rougher runs with fewer k-points, on the structure relaxed from parallel spins. With the two compared states relaxed and with the full k-points, the best other state, which has no moments, lies 15.1 meV per Zr higher. Most of the moment lies outside the spheres of the atoms that count as magnetic, so these energies aren't couplings between those atoms' spins."]}}